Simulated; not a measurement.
{"step": "HCN* → CH* + N*", "face": "TiN(100)", "about": "Part of a network of reactions for the thermal atomic layer deposition of TiN on itself. The slab was cut from the crystal at rev-vdW-DF2's lattice (a = 4.230 Å), and is 6.4 Å thick, with its lowest 50% of atoms held and N and Ti outermost. In rev-vdW-DF2 it had the lowest surface energy of 6 endings with the film's own formula, of 6 low-index faces that aren't polar, each in its smallest cell. In rev-vdW-DF2's tests of this slab with Cl, CO and an adatom, a finer k-mesh than the energies' moved an energy of adsorption by up to 0.03 eV (1.4%), a wider cell (where the site was the same) by 0.010 eV (0.5%), and more held layers by 0.12 eV (6.2%), where the percentages are of those energies' mean size. Its low work function can bring the program's warning of density in the vacuum, but 7.5 Å more vacuum moved the energies of NH₃, NH₂ and Br by under 0.001 eV (0.1% of their binding). Vibrations are taken on a rigid slab, so by the reduced mass the stretch of a bond to one of its N, other than H's, can be a quarter or more too low.", "method": "Plane-wave PAW DFT in our DFT code. rev-vdW-DF2 made the structures and vibrations, from starts that learned potentials proposed, and r²SCAN+rVV10, optB88-vdW and RPBE are single points on those structures. optB88-vdW is close kin to rev-vdW-DF2, so their agreement shows little, and RPBE has no dispersion, so it binds large fragments too weakly. A star marks what is adsorbed. Each fragment is alone in its cell on a clean face, where a film that grows is crowded and rough. Energies are electronic, with no zero-point energy unless they say so. The slab is Ti48N48, with its lowest 48 atoms held, in a cell of 1.07 nm² by 22.5 Å, with a dipole correction. Its k-mesh is 2×2 shifted for structures and 3×3 for energies, which are extrapolated from a Gaussian smearing of 0.2 eV. Each energy had a search for lower electronic states. rev-vdW-DF2's also tested for a magnet, and the other methods have spin only where it found one. Wavenumbers are with the slab held still, so by the reduced mass the stretch of a bond to one of its atoms is too low, by up to about half where that atom is much the lighter. Reactants and products are each at their lowest found, and apart, from runs that aren't among those timed here. Free molecules and solids were relaxed in rev-vdW-DF2 too, in cells and meshes of their own, and each method has one cutoff for them and the slab. Atoms count as bonded within 1.22 times the sum of their covalent radii plus 0.1 Å, and hollows of different stacking aren't told apart.", "search": "The learned potential PET-MAD began 18 scans and 40 guesses with the bonds half made, and refined the lowest, which it also tried at 24 other places. Another learned potential climbed from 32 copies of the lowest tops. DFT tried 3 of the lowest paths, and a lower one may exist. Moves between sites and conformers are taken to be faster than the step. One calculator jumped between all these structures, which is the likely cause of any warning on its trajectory's energy.", "known_errors": ["Against 15 barriers of small molecules on Ru, Rh, Ir and NiAl, derived from measurements (three are those of functionals that match molecular beams, one of them RPBE), the mean absolute error was 0.41 eV (46% of the mean size) in rev-vdW-DF2, 0.50 (55%) in r²SCAN+rVV10, 0.35 (39%) in optB88-vdW and 0.16 (18%) in RPBE. On average rev-vdW-DF2 put the 7 from the gas 0.56 eV (77%) too low, the 5 splittings on the surface 0.29 eV (31%) too low and the 3 recombinations 0.28 eV (22%) too high. In rev-vdW-DF2, 29 differences between them of over 0.2 eV (0.87 on average) were 58% off, and 86% had the right sign. So rev-vdW-DF2 missed our pass mark (0.2 eV and 25%, with differences under 50% off and 85% right in sign). RPBE met it. Trends between faces are barely tested. No measured case had a halogen, a precursor or a large ligand, or was on Mo or a silicide.", "A random 162 steps were searched again on PET-MAD alone, about three times as hard and from another seed. In rev-vdW-DF2 its top was over 0.1 eV lower (about 14% of a typical barrier) in 24, and that much higher in 11. Only 10 of the lower ones were converged saddles that lead to the products, and those were at most 0.5 eV lower.", "As a test of the program alone, VASP made r²SCAN+rVV10 single points on the same structures for 1099 steps of smaller fragments without spin. Its barriers differed from our DFT code's by a mean 0.004 eV (0.6% of their mean size), and by at most 0.03."], "outcome": "The top is a saddle that was converged on DFT's forces, with a negative curvature along its mode. DFT relaxations from its two sides gave the structures before and after it. Those could stop at 0.05 eV/Å, so either may be a shelf and no true minimum.", "top_above_the_reactants_eV": {"rev-vdW-DF2": 2.54, "r²SCAN+rVV10": 2.65, "optB88-vdW": 2.64, "RPBE": 2.82, "range": "0.28 eV, 11% of their mean size (0.11 eV without RPBE)"}, "top_above_the_free_molecule_eV": {"rev-vdW-DF2": 1.89, "r²SCAN+rVV10": 1.75, "optB88-vdW": 1.92, "RPBE": 2.75, "range": "1.00 eV, 48% of their mean size (0.17 eV without RPBE)", "signs": "agree"}, "reaction_energy_eV": {"rev-vdW-DF2": 1.7, "r²SCAN+rVV10": 1.76, "optB88-vdW": 1.84, "RPBE": 1.94, "range": "0.24 eV, 13% of their mean size (0.14 eV without RPBE)", "signs": "agree"}, "rates": {"about": "By transition-state theory, at kT/h over the highest in free energy of the top and the two sides, with no tunnelling, diffusion or count of equivalent paths. Where two fragments meet, a constant is per site, and is to be multiplied by both coverages. The adsorbate's atoms vibrate harmonically on a rigid slab, with imaginary modes and those under 50 cm⁻¹ raised to that, which understates the entropy of what is loosely bound.", "°C": [200, 300, 400], "forward": {"rev-vdW-DF2_zero_point_change_to_the_top_eV": -0.03, "rev-vdW-DF2_prefactor_over_the_top_at_300_°C_per_s": "2.3e+12", "log10_rate_constant_per_s": {"rev-vdW-DF2": [-14.4, -9.7, -6.4], "r²SCAN+rVV10": [-15.6, -10.7, -7.3], "optB88-vdW": [-15.5, -10.6, -7.2], "RPBE": [-17.4, -12.2, -8.5], "range": [3.0, 2.5, 2.1], "range_without_RPBE": [1.2, 1.0, 0.9]}}, "backward": {"rev-vdW-DF2_zero_point_change_to_the_top_eV": -0.02, "rev-vdW-DF2_prefactor_over_the_top_at_300_°C_per_s": "6.7e+12", "log10_rate_constant_per_s": {"rev-vdW-DF2": [3.9, 5.5, 6.6], "r²SCAN+rVV10": [3.5, 5.1, 6.3], "optB88-vdW": [4.4, 5.9, 7.0], "RPBE": [3.6, 5.2, 6.4], "range": [0.9, 0.8, 0.7], "range_without_RPBE": [0.9, 0.8, 0.7]}}, "from_the_gas": {"about": "Of an ideal gas that is trapped at every collision, and then either leaves or takes this step, on 15 sites a nm².", "collisions_per_site_and_s_at_10_Pa": [16000.0, 14000.0, 13000.0], "log10_chance_per_collision": {"rev-vdW-DF2": [-24.4, -20.8, -18.3], "r²SCAN+rVV10": [-22.9, -19.6, -17.3], "optB88-vdW": [-24.7, -21.1, -18.5], "RPBE": [-33.5, -28.4, -24.7], "range": [10.6, 8.8, 7.4], "range_without_RPBE": [1.8, 1.5, 1.2]}}}, "in_rev-vdW-DF2": {"apart": {"HCN*": "C to 1 Ti; N to 2 Ti", "CH*": "C to 1 N and 2 Ti", "N*": "N to 1 N and 2 Ti"}, "along_the_path": {"before": {"eV_against_the_top_on_the_structures_mesh": -2.17, "parting_C1–N3_Å": 1.28, "bonded": "C to 1 N and 1 Ti; N to 1 Ti"}, "top": {"eV_against_the_top_on_the_structures_mesh": 0.0, "parting_C1–N3_Å": 2.19, "bonded": "C to 1 N and 2 Ti; N to 2 Ti"}, "after": {"eV_against_the_top_on_the_structures_mesh": -0.81, "parting_C1–N3_Å": 2.87, "bonded": "C to 1 N and 2 Ti; N to 1 N and 2 Ti"}}, "at_the_top": {"bonds_to_the_slab_Å": {"C1–N(s)": [1.39], "C1–Ti(s)": [2.13, 2.27], "N3–Ti(s)": [1.9, 2.02]}, "own_bonds_Å": {"C1–H2": 1.1}, "bader_charge_e": -0.96, "bader_charges_e": {"C1": -0.1, "H2": 0.03, "N3": -0.89}, "work_function_eV": {"clean": 3.17, "with_it": 3.64}, "d_band_centre_of_the_bonded_atoms_when_clean_eV": 0.79, "largest_move_of_a_slab_atom_Å": 0.3, "wavenumbers_cm-1": "365i 277 382 411 566 699 795 1023 2924", "structure_Å": "C1 0.00 0.00 1.18; H2 -0.46 -0.54 2.03; N3 1.53 -1.56 1.33; Ti(s) 2.01 -0.16 0.13; Ti(s) -0.43 1.67 -0.07; N(s) -0.17 -0.49 -0.12; Ti(s) 0.45 -2.63 0.00"}}, "notes": ["No barrier was sought between the gas and its adsorbed state."], "run_times": ["a search for a fragment's poses with the learned potential PET-MAD (99 atoms): 119 s on 16 vCPUs (Intel Xeon).", "a search for a step's saddles with the learned potential PET-MAD (99 atoms): 998 s on 16 vCPUs (AMD EPYC).", "rev-vdW-DF2 search for a saddle and its ends in our DFT code, with the learned potential PET-MAD choosing the steps, 2 runs (99 atoms): 622 to 1,445 s each on 16 vCPUs (AMD EPYC, Intel Xeon).", "rev-vdW-DF2 relaxation of a slab in our DFT code (96 atoms): 72 s on 16 vCPUs (Intel Xeon).", "rev-vdW-DF2 single point on a slab in our DFT code, with a search for lower electronic states, 3 runs (96 to 99 atoms): 50 to 317 s each on 16 vCPUs (AMD EPYC, Intel Xeon).", "r²SCAN+rVV10 single point on a slab in our DFT code, with a search for lower electronic states, 2 runs (96 to 99 atoms): 126 to 131 s each on 16 vCPUs (AMD EPYC).", "optB88-vdW single point on a slab in our DFT code, with a search for lower electronic states, 2 runs (96 to 99 atoms): 68 to 105 s each on 16 vCPUs (AMD EPYC, Intel Xeon).", "RPBE single point on a slab in our DFT code, with a search for lower electronic states, 2 runs (96 to 99 atoms): 47 to 52 s each on 16 vCPUs (AMD EPYC, Intel Xeon).", "searches for saddles and their ends with a learned potential, and not DFT (99 atoms): 24 s on one shared H100.", "rev-vdW-DF2 force constants of an adsorbate by finite differences in our DFT code (99 atoms): 303 s on 16 vCPUs (AMD EPYC)."]}